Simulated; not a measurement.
{"formula": "WSe2", "space_group": "P6_3/mmc", "property": "a dopant's or impurity's charge states, levels and formation energy", "of": {"defect": "interstitial Co"}, "series": ["Guests between the atoms in WSe2 (P6_3/mmc)", "Co between the atoms in different crystals"], "results": {"r²SCAN+rVV10": {"method": {"name": "r²SCAN+rVV10 supercell at one k-point, searched from several starting structures in PBEsol, corrected for its size, and set against HSE06's band edges, with the energies of the states that are stable or nearly so from a larger supercell of 114 atoms at four k-points", "program": "VASP 6.6.1 for the supercells and the alignment of the band edges, and our DFT code for the host's permittivities, gap in HSE06 and competing phases, with our own scripts for the search, the relaxations and the size correction", "known_error": "As it's run here, against 10 measured levels of interstitials (all in Si or Ge), this method was 0.08 eV off on average, or 7% of the gap (18% at worst), where guessing mid-gap is 27% off. Any that it didn't find in the gap (2) count as at its edge. That passed our mark. The tests of the method as it's run here weren't blind: the calculation, and our rules for which values count, were refined after results on those cases had been seen, though nothing was fitted to them. Formation energies were checked only for 8 interstitial 3d metals in Si, and were 0.43 eV (16%) from measured ones on average, and mostly too low.", "formation_energies": "They are VASP's, all lowered by 0.02 eV, which is our DFT code's difference from it on single points at a charge of +1, each with its own elements. That is because VASP's PAW files here are lighter."}, "values": {"host_band_gap_in_HSE06_eV": 1.5, "stable_charges": [1, 0, -1], "transition_levels": [{"charges": "+1/0", "above_valence_band_eV": 0.78, "below_conduction_band_eV": 0.72}, {"charges": "0/-1", "above_valence_band_eV": 0.95, "below_conduction_band_eV": 0.55}], "formation_energy_with_fermi_level_at_valence_band_top_eV": {"+2": 1.53, "+1": 1.36, "0": 2.14, "-1": 3.09}, "formation_energy_with_fermi_level_in_mid_gap_eV": 2.11, "growth_for_these_energies": {"favours_the_defect": "most", "chemical_potentials_from_elements_at_0_K_eV": {"Co": 0.0}, "in_equilibrium_with": ["elemental Co"]}, "unpaired_electrons": {"+1": 2, "0": 1, "-1": 0}, "capture_of_a_carrier": {"check_of_the_relaxation_energy": {"method": "r²SCAN+rVV10 in VASP, on its own structures, corrected for each cell's size", "in_the_first_supercell_at_one_k_point_eV": 0.17, "in_114_atoms_with_four_k_points_eV": 0.16}, "charge_before": 0, "captures": "hole", "zero_phonon_line_eV": 0.78, "relaxation_energy_eV": 0.17, "mean_phonon_energy_meV": 29, "huang_rhys_factor": 5.8, "classical_barrier_to_nonradiative_capture_eV": 0.55, "emission_peak_if_radiative_eV": 0.61, "emission_width_at_300_K_eV": 0.23}}, "bader_charges": {"method": "Bader's partition of r²SCAN+rVV10's density in our DFT code, on VASP's structures and spins, in units of e. They are usually much smaller than formal charges.", "by_the_cell's_charge": {"+1": {"guest": 0.54, "nearest_neighbours": [{"element": "Se", "count": 4, "mean_charge": -0.64, "in_the_perfect_crystal": -0.59}]}, "0": {"guest": 0.33, "nearest_neighbours": [{"element": "Se", "count": 4, "mean_charge": -0.62, "in_the_perfect_crystal": -0.59}]}, "−1": {"guest": 0.19, "nearest_neighbours": [{"element": "W", "count": 1, "mean_charge": 1.1, "in_the_perfect_crystal": 1.17}, {"element": "Se", "count": 4, "mean_charge": -0.62, "in_the_perfect_crystal": -0.59}]}}}, "second_code": {"method": "Our DFT code repeated the stable states in r²SCAN+rVV10 as single points on VASP's structures and spins, with its own PAW files and its own energies of the elements. It then searched each for a lower electronic state, with the spin free and the atoms held. The structures, the band edges, any change in a larger supercell and any hydrogen-like estimate are taken from the first calculation, so those aren't checked.", "levels_above_valence_band": {"(+1/0)": {"VASP_eV": 0.78, "dft_eV": 0.82, "difference_as_percent_of_the_gap": 2.8}, "(0/−1)": {"VASP_eV": 0.95, "dft_eV": 0.98, "difference_as_percent_of_the_gap": 1.6}}, "formation_energy_from_the_elements_in_mid_gap": {"VASP_eV": 2.13, "dft_eV": 2.11, "difference_as_percent": -0.9}, "search_by_charge": {"+1": "It found no state more than 0.05 eV lower.", "0": "It found no state more than 0.05 eV lower.", "−1": "It found no state more than 0.05 eV lower."}}, "g0w0": {"method": "Our DFT code ran G₀W₀ from r²SCAN, without spin–orbit coupling, on the host's own cell, with a k-mesh of 5×5×2, and on the defect's closed shells, with the supercell's 54 sites and one k-point. A closed shell's quasiparticle gives the level with the atoms held, and our own code corrects that for the cell's size, taking its charge as a point. It also adds the change that treating the layers as dielectric slabs makes to r²SCAN+rVV10's level in that cell. VASP's energy of the relaxation that follows is added where an electron leaves, and subtracted where one arrives. A level that takes several electrons at once is the mean of its steps. These levels weren't converged in the cell's size or checked against measurements, and a d or f level can depend strongly on the functional from which G₀W₀ starts.", "host's_gap_eV": 1.48, "levels": {"(0/−1)": {"r²SCAN+rVV10's_level_as_percent_of_HSE06's_gap": 63, "doubt": "Our DFT code warned of this quasiparticle, or it mixes several of r²SCAN's orbitals.", "G₀W₀'s_level_above_its_valence_band_eV": 0.93, "as_percent_of_its_gap": 63, "steps": [{"from_charge": -1, "to_charge": 0, "G₀W₀'s_level_with_the_atoms_held_eV": 0.86, "r²SCAN+rVV10's_relaxation_energy_eV": 0.1, "change_in_a_larger_supercell_eV": -0.02}]}}}}, "HSE06": {"method": {"name": "HSE06 supercell at one k-point, with the atoms relaxed from where r²SCAN+rVV10 left them after a search in PBEsol, and corrected for its size, with r²SCAN+rVV10's changes of energy in a larger supercell of 114 atoms at four k-points", "program": "Our DFT code, after the semilocal runs in VASP 6.6.1, with our own scripts for the search, the relaxations and the size correction", "known_error": "As it's run here, against 9 measured levels of interstitials (all in Si or Ge), this method was 0.13 eV off on average, or 12% of the gap (28% at worst), where guessing mid-gap is 26% off. Any that it didn't find in the gap (2) count as at its edge. That missed our pass mark, since it lacked over a fifth of the levels. It gave no value for 1 more. The tests of the method as it's run here weren't blind: the calculation, and our rules for which values count, were refined after results on those cases had been seen, though nothing was fitted to them."}, "values": {"host_band_gap_eV": 1.51, "stable_charges": [1, 0], "transition_levels": [{"charges": "+1/0", "above_valence_band_eV": 1.18, "below_conduction_band_eV": 0.34}]}}, "DD-RSH-CAM": {"method": {"name": "DD-RSH-CAM supercell at one k-point, with the atoms relaxed from where r²SCAN+rVV10 left them after a search in PBEsol, and also from where the other hybrid did, and corrected for its size, with r²SCAN+rVV10's changes of energy in a larger supercell of 114 atoms at four k-points", "program": "Our DFT code, after the semilocal runs in VASP 6.6.1, with our own scripts for the search, the relaxations and the size correction", "known_error": "As it's run here, against 9 measured levels of interstitials (all in Si or Ge), this method was 0.23 eV off on average, or 20% of the gap (54% at worst), and mostly too high, where guessing mid-gap is 26% off. Any that it didn't find in the gap (2) count as at its edge. That missed our pass mark, since it lacked over a fifth of the levels. It gave no value for 1 more. The tests of the method as it's run here weren't blind: the calculation, and our rules for which values count, were refined after results on those cases had been seen, though nothing was fitted to them."}, "values": {"host_band_gap_eV": 1.51, "stable_charges": [2, 1, 0], "transition_levels": [{"charges": "+2/+1", "above_valence_band_eV": 0.47, "below_conduction_band_eV": 1.03}, {"charges": "+1/0", "above_valence_band_eV": 1.4, "below_conduction_band_eV": 0.11}], "capture_of_a_carrier": {"check_of_the_relaxation_energy": {"method": "r²SCAN+rVV10 in VASP, on its own structures, corrected for each cell's size", "in_the_first_supercell_at_one_k_point_eV": 0.07, "in_114_atoms_with_four_k_points_eV": 0.06}, "charge_before": 2, "captures": "electron", "zero_phonon_line_eV": 1.03, "relaxation_energy_eV": 0.05, "mean_phonon_energy_meV": null, "huang_rhys_factor": null, "classical_barrier_to_nonradiative_capture_eV": null, "emission_peak_if_radiative_eV": 0.99, "emission_width_at_300_K_eV": 0.12}}}}, "formation_energy_from_the_elements_in_mid_gap": {"about": "The guest comes from its element at 0 K, and any atom that it replaces returns to its own, so no compound limits their chemical potentials. The Fermi level is in the middle of HSE06's gap, and each method has its own lowest charge there. The elements have r²SCAN's structures and magnetic orders in each method, but for weak moments and moves worth under 0.05 eV, and any change that r²SCAN found in a larger supercell is added in each. Unless it's noted otherwise, the r²SCAN and rev-vdW-DF2 values are VASP's, shifted by our DFT code's difference from it on single points in r²SCAN. The HSE06 value comes from the same code and supercells as its levels, with no dispersion forces. The rev-vdW-DF2 value comes from single points in VASP on r²SCAN's structures and spins, at each charge within 0.5 eV of the lowest in r²SCAN. HSE06's and rev-vdW-DF2's formation energies haven't been checked against measurements. The charge in mid-gap is +1 in r²SCAN+rVV10, +1 in HSE06, 0 in rev-vdW-DF2. HSE06's value rests on elemental Co, and a hybrid is poorly suited to a magnetic metal.", "r²SCAN+rVV10": {"program": "VASP, shifted towards our DFT code", "charge": 1, "energy_eV": 2.11}, "HSE06": {"program": "our DFT code", "charge": 1, "energy_eV": 1.54, "by_charge_with_fermi_level_at_valence_band_top_eV": {"+1": 0.78, "0": 1.96}}, "rev-vdW-DF2": {"program": "VASP, shifted towards our DFT code", "charge": 0, "energy_eV": 2.05}, "agreement": {"on_the_sign": "they agree", "spread_eV": 0.57, "spread_as_percent_of_the_mean_size": 30}}, "explaining_quantities": {"about": "These are for the first supercell, and the charges that came out stable, except those whose energy is only an estimate. Each functional relaxes from the last one's structure, and stops once it's predicted to gain under 8 meV more (16 in r²SCAN, after its first step), so distances may be a few hundredths of an Å off its own minimum, or still the last one's. One k-point can split bonds that should be equal, by as much as 6% for a soft centre in a narrow gap, and so a splitting of that size doesn't show a real distortion. A guest's move off its site may be false too. Orbitals are Kohn–Sham ones at the supercell's one k-point, which misses the band edges, and count from that functional's own valence-band top with no correction for the cell's charge, so they aren't transition levels. The nearest atoms needn't all be bonded.", "host_band_edges_on_r²SCAN+rVV10's_structure_with_the_mean_potentials_aligned": {"r²SCAN+rVV10": {"valence_band_top_eV": 0.0, "conduction_band_bottom_eV": 1.12}, "HSE06": {"valence_band_top_eV": -0.2, "conduction_band_bottom_eV": 1.3}}, "host_static_permittivity_in_r²SCAN_principal_values": [6.3, 14.6, 14.6], "r²SCAN+rVV10": {"moments_and_shares": "within VASP's atomic spheres", "by_charge": {"+1": {"nearest_atoms_Å": {"Se": [2.26, 2.26, 2.29, 2.32], "W": [2.77]}, "largest_move_of_a_host_atom_Å": 0.14, "the_cell's_moment_μB": 2, "moment_on_the_guest_μB": 1.66, "highest_filled_orbital": {"eV": -0.21, "percent_on_the_guest": 34}, "lowest_empty_orbital": {"eV": 0.74, "percent_on_the_guest": 46}}, "0": {"nearest_atoms_Å": {"Se": [2.22, 2.24, 2.24, 2.24], "W": [2.73]}, "largest_move_of_a_host_atom_Å": 0.08, "the_cell's_moment_μB": 1, "moment_on_the_guest_μB": 0.91, "highest_filled_orbital": {"eV": 0.37, "percent_on_the_guest": 64}, "lowest_empty_orbital": {"eV": 0.85, "percent_on_the_guest": 40}}, "-1": {"no_atom_moved_in_this_functional": true, "nearest_atoms_Å": {"Se": [2.2, 2.22, 2.22, 2.22], "W": [2.63]}, "largest_move_of_a_host_atom_Å": 0.13, "the_cell's_moment_μB": 0, "highest_filled_orbital": {"eV": 0.48, "percent_on_the_guest": 41}, "lowest_empty_orbital": {"eV": 1.49, "percent_on_the_guest": 3}}}}, "HSE06": {"moments_and_shares": "Hirshfeld's and Voronoi's, in our DFT code", "by_charge": {"+1": {"nearest_atoms_Å": {"Se": [2.29, 2.31, 2.37, 2.39], "W": [2.83]}, "largest_move_of_a_host_atom_Å": 0.18, "the_cell's_moment_μB": 2, "moment_on_the_guest_μB": 1.83, "highest_filled_orbital": {"eV": -0.25, "percent_on_the_guest": 11}, "lowest_empty_orbital": {"eV": 1.61, "percent_on_the_guest": 17}}, "0": {"nearest_atoms_Å": {"Se": [2.26, 2.26, 2.27, 2.34], "W": [2.67]}, "largest_move_of_a_host_atom_Å": 0.15, "the_cell's_moment_μB": 1, "moment_on_the_guest_μB": 1.31, "highest_filled_orbital": {"eV": 0.7, "percent_on_the_guest": 35}, "lowest_empty_orbital": {"eV": 1.78, "percent_on_the_guest": 9}}}}, "DD-RSH-CAM": {"moments_and_shares": "Hirshfeld's and Voronoi's, in our DFT code", "by_charge": {"+2": {"nearest_atoms_Å": {"Se": [2.33, 2.4, 2.4, 2.4]}, "largest_move_of_a_host_atom_Å": 0.26, "the_cell's_moment_μB": 3, "moment_on_the_guest_μB": 2.68, "highest_filled_orbital": {"eV": -0.28, "percent_on_the_guest": 0}, "lowest_empty_orbital": {"eV": 1.2, "percent_on_the_guest": 27}}, "+1": {"nearest_atoms_Å": {"Se": [2.31, 2.33, 2.39, 2.41], "W": [2.83]}, "largest_move_of_a_host_atom_Å": 0.19, "the_cell's_moment_μB": 2, "moment_on_the_guest_μB": 1.98, "highest_filled_orbital": {"eV": -0.11, "percent_on_the_guest": 23}, "lowest_empty_orbital": {"eV": 1.75, "percent_on_the_guest": 5}}, "0": {"nearest_atoms_Å": {"Se": [2.3, 2.32, 2.37, 2.37], "W": [2.82]}, "largest_move_of_a_host_atom_Å": 0.17, "the_cell's_moment_μB": 1, "moment_on_the_guest_μB": 1.88, "highest_filled_orbital": {"eV": 1.29, "percent_on_the_guest": 8}, "lowest_empty_orbital": {"eV": 1.87, "percent_on_the_guest": 2}}}}}, "structure": {"host": {"relaxed_in": "r²SCAN+rVV10", "relaxed_by": "our DFT code", "cell": {"a": 3.3, "c": 13.151}, "sites": [["W", "2c", "1/3", "2/3", 0.25], ["Se", "4f", "1/3", "2/3", 0.6234]], "starting_structure": "a measured one from the Crystallography Open Database"}, "defect_in_r²SCAN+rVV10": {"supercell_vectors_Å": [[9.9, 0.0, 0.0], [4.95, 8.574, 0.0], [0.0, 0.0, 13.151]], "the_16_nearest_atoms_from_the_guest_by_charge_Å": {"+1": [["Se", -1.67, -1.03, 1.13], ["Se", 0.11, 0.01, -2.26], ["Se", 0.12, 1.99, 1.12], ["Se", 1.8, -0.97, 1.11], ["W", 0.09, 0.0, 2.77], ["Se", -3.21, -0.01, -2.16], ["Se", -3.21, 1.91, 1.12], ["Se", -1.56, 2.86, -2.16], ["Se", -1.56, -2.86, -2.16], ["Se", 0.09, -3.81, 1.12], ["Se", 1.74, 2.86, -2.17], ["Se", 1.74, -2.86, -2.16], ["Se", 3.39, 0.0, -2.16], ["Se", 3.41, 1.92, 1.12], ["W", -1.58, -0.96, -3.84], ["W", -3.23, 0.01, 2.8]], "0": [["Se", -1.7, -0.98, 1.04], ["Se", 0.03, 1.97, 1.05], ["Se", 0.02, 0.0, -2.24], ["Se", 1.73, -0.97, 1.05], ["W", 0.01, 0.0, 2.73], ["Se", -3.28, 1.91, 1.07], ["Se", 0.02, -3.8, 1.07], ["Se", -3.28, 0.0, -2.19], ["Se", -1.64, -2.85, -2.19], ["Se", -1.63, 2.87, -2.19], ["Se", 1.67, -2.85, -2.19], ["Se", 1.67, 2.86, -2.19], ["Se", 3.32, 0.0, -2.2], ["Se", 3.32, 1.92, 1.07], ["W", -3.29, 0.01, 2.75], ["W", -1.63, -2.87, 2.75]], "-1": [["Se", -1.72, -0.99, 0.95], ["Se", 0.03, 2.0, 0.95], ["Se", 0.01, 0.01, -2.22], ["Se", 1.75, -0.97, 0.96], ["W", 0.01, 0.0, 2.63], ["Se", 0.02, -3.8, 1.02], ["Se", -3.28, 1.92, 1.02], ["Se", -3.28, 0.0, -2.23], ["Se", -1.63, -2.85, -2.23], ["Se", 3.32, 1.92, 1.02], ["Se", -1.63, 2.87, -2.23], ["Se", 1.67, -2.85, -2.23], ["Se", 3.31, 0.01, -2.23], ["Se", 1.66, 2.86, -2.23], ["W", -1.64, 2.86, 2.69], ["W", -3.3, 0.02, 2.7]]}}}, "notes": {"on all the methods": ["Charges from +3 to −1 were calculated, in a supercell of 54 atoms whose images lie 9.9 Å apart. There, at one mean-value k-point, away from Γ, VASP relaxed 80 defect structures with PBEsol, and then, with r²SCAN+rVV10, the best at each charge that the defect held. A relaxation stops, often at its first step in the second functional, once it is predicted to gain under 4 meV more in the first or 8 meV in the second (16 after its first step), and that gain is counted. One that runs out of steps may have up to 50 meV left. The size correction (after Kumagai and Oba) uses a static permittivity of 6.4 to 14.6 by axis. That correction takes the crystal as uniform, and served for the search's comparisons of sites, structures and spins in PBEsol and r²SCAN+rVV10, and for relaxation energies. For the formation energies and levels it was then replaced, in each functional and supercell, by a like correction for a Gaussian charge in a stack of dielectric slabs, one for each layer, with 0.7 Å of vacuum between them and the same overall permittivities. That includes a dipole across the nearest gap between layers, whose size was matched to the far atoms' potentials. None of the tests against measurements used the slabs. Of the structures in PBEsol, 48 began from random places, at charges of +2, +1, 0 and −1, and six of these came to no usable end. Where PBEsol left other forms near the best there, the lowest few were relaxed in r²SCAN+rVV10 too. Last, two in PBEsol began from the best structure of a nearby charge. That stage found no clearly lower state that is counted. Since the first supercell's size can decide between close structures, one more of them, at a charge of +1, was relaxed in r²SCAN+rVV10 in a larger one too. No clearly lower state came of that.", "Only its likeliest places and some random ones were calculated, so a lower one may have been missed.", "A guest that takes a host atom's site, and leaves that atom between the others, can count as this defect too, but the search often misses such forms. The values aren't compared with those of the two as separate defects, which may cost less.", "Only the nearest neighbours are listed, so longer bonds may be left out.", "Every value leaves out spin–orbit coupling, which in r²SCAN+rVV10 narrows the host's gap by 0.08 eV (7%).", "The host was relaxed with its symmetry kept. On a coarser k-mesh that both codes took, VASP's gap with the supercell's PAW files differs from our DFT code's in HSE06 by +0.019 eV (+1.3%), and in DD-RSH-CAM by +0.040 eV (+2.7%).", "DD-RSH-CAM's share of exact exchange comes from the electronic permittivity in r²SCAN, and wasn't made self-consistent. Fitted to the screening in the random-phase approximation on r²SCAN's bands, its inverse range is 1.36 Å⁻¹.", "The search can still miss a lower structure. In 91 settled defects of a random sample, twelve further random starting structures at each charge that they held lowered the least energy at some Fermi level by over 0.1 eV in 11, in r²SCAN's first supercell. The median of those falls was 0.4 eV (17% of the gap), and the largest 1.9 eV. Counting unstable charges too, 27 of 424 states fell by over 0.1 eV. This record's values include no such further random structures.", "To scale any error here, 0.1 eV is 6.7% of this crystal's gap in HSE06. The tests and other runs of ours that the methods' notes cite mostly used earlier builds of the programs."], "on r²SCAN+rVV10": ["Aligned by the mean electrostatic potential, HSE06's valence-band top lies 0.20 eV below r²SCAN+rVV10's, and its conduction-band bottom 0.18 eV above r²SCAN+rVV10's, whose gap is 1.12 eV with the supercell's settings. Unless it is said below, a deep level stays put while those edges move, so its depth changes by that edge's shift.", "With r²SCAN+rVV10, VASP also relaxed the states that are stable or nearly so in a larger supercell, of 114 atoms whose images lie 14.4 Å apart, and corrected them likewise. That changed their energies by +0.03 eV at +2, +0.01 eV at +1, −0.01 eV at 0 and −0.03 eV at −1. In that cell they and the perfect crystal were last relaxed with four k-points in place of one, which by itself changed their energies by up to 0.01 eV. The results include those changes, while the structures and the relaxation that follows a capture are the first cell's. Any other charge takes the change of the nearest one that was repeated. Counting from the valence-band top, the first cell alone gave (+1/0) at 0.79 eV; (0/−1) at 0.98 eV.", "At a charge of +1, with two unpaired electrons and 81% of the atoms' spin on one Co, it has 4 Se at 2.26 to 2.32 Å. At a charge of 0, with one unpaired electron and 69% of the atoms' spin on one Co, it has 4 Se at 2.23 Å. At a charge of −1, it has 4 Se at 2.22 Å and 1 W at 2.63 Å.", "At a charge of 0 the defect can capture a hole from the valence-band top, which frees 0.78 eV. The atoms then move, by 1.6 amu^½ Å in mass-weighted distance, and give 0.17 eV to phonons, so the emission peaks at 0.61 eV. By the forces that set off that motion, the phonons' mean energy is 29 meV, and so the Huang–Rhys factor is 5.8. That makes the band 0.17 eV wide at half its height in the cold, and 0.23 eV at 300 K. The two states' parabolas cross 0.55 eV up, which is the classical barrier to capture without light. Any error in HSE06's gap passes into these energies. Stiff modes rule the phonons' mean energy, so the Huang–Rhys factor is a lower bound. This isn't the light of a transition within Co's own d or f shells, which wasn't calculated. In our tests of an earlier version of this method in GaN, emission peaks were 0.15 to 0.9 eV too low, or 4 to 26% of its gap.", "Each layer's mean position in its plane was held, since in a supercell one defect can make whole layers slide, as it couldn't in a large crystal. Where Co has a partly filled d or f shell, its levels are less sure, since r²SCAN misplaces such a shell.", "With the Fermi level at the valence-band top, the formation energy is 3.46 eV at a charge of +3. By these runs that charge is never stable, and in a larger cell the defect may not keep it.", "The charge 0 is stable by only 0.09 eV, which is within this method's error, so it may not be stable at all.", "The chemical potentials rest on energies at 0 K in r²SCAN+rVV10, by our DFT code, of the elements, the host and any competing phases, each relaxed within its symmetry and searched for lower magnetic states in small cells. Those phases were picked from lists of known and predicted crystals by earlier calculations and learned potentials' estimates, so one may have been missed. Unmeasured cells that seem to be only the host with a little of the guest weren't counted."], "on HSE06": ["Our DFT code then relaxed the perfect cell and five of the defect's structures in HSE06, on the same lattice but without dispersion forces. The perfect cell's atoms moved by up to 0.01 Å, which gained 0.03 eV, and the defect's structures were given the same moves beforehand. The valence-band top and the gap of 1.51 eV are HSE06's by our DFT code for the crystal's own cell, whose atoms were relaxed likewise, but on a k-mesh and with its symmetry kept. That widened the gap by 0.01 eV.", "At each structure's end our DFT code searched for a lower electronic state, with the net spin free. The atoms were held in that search, so it can miss a state that is lower only once they have moved. For the states that count it found none more than 0.03 eV lower.", "With r²SCAN+rVV10, VASP also relaxed the states that are stable or nearly so in a larger supercell, of 114 atoms whose images lie 14.4 Å apart, and corrected them likewise. That changed their energies by +0.03 eV at +2, +0.01 eV at +1, −0.01 eV at 0 and −0.03 eV at −1. In that cell they and the perfect crystal were last relaxed with four k-points in place of one, which by itself changed their energies by up to 0.01 eV. HSE06 wasn't run in that cell, and its energies at those charges are given the same changes. Any other charge takes the change of the nearest one that was repeated.", "No negative state was found to be stable in the gap (though the crossing (0/−1) lies only 0.09 eV inside the conduction band).", "Counting from the valence-band top, the study from r²SCAN+rVV10's energies, in HSE06's gap of 1.50 eV on r²SCAN's structure, has (+1/0) at 0.78 eV; (0/−1) at 0.95 eV.", "At a charge of +1, with two unpaired electrons and 87% of the atoms' spin on one Co, it has 4 Se at 2.29 to 2.39 Å. At a charge of 0, with one unpaired electron and 79% of the atoms' spin on one Co, it has 4 Se at 2.26 to 2.34 Å and 1 W at 2.67 Å.", "In HSE06 some of the charge is in a band at a charge of +3, so that state is left out.", "The defect's own relaxation in HSE06 gained 0.06 eV at +2, 0.08 eV at +1, 0.13 eV at 0 and 0.01 eV at −1.", "By the forces that set off that motion, the phonons' mean energy is 25 meV, and so the Huang–Rhys factor is 6.6. That makes the band 0.15 eV wide at half its height in the cold, and 0.23 eV at 300 K. The two states' parabolas cross 1.6 eV up, which is the classical barrier to capture without light. Any error in HSE06's gap passes into these energies. Stiff modes rule the phonons' mean energy, so the Huang–Rhys factor is a lower bound. This isn't the light of a transition within Co's own d or f shells, which wasn't calculated. This hybrid's light, as it's calculated here, wasn't checked against measurement.", "Each layer's mean position in its plane was held, since in a supercell one defect can make whole layers slide, as it couldn't in a large crystal. Where Co has a partly filled d or f shell, its levels are less sure, since its starting structures and spins come from semilocal functionals, and a hybrid too can misplace such a shell."], "on DD-RSH-CAM": ["Our DFT code then relaxed the perfect cell and six of the defect's structures in DD-RSH-CAM, on the same lattice but without dispersion forces. The perfect cell's atoms moved by up to 0.01 Å, which gained 0.02 eV, and the defect's structures were given the same moves beforehand. The valence-band top and the gap of 1.51 eV are DD-RSH-CAM's by our DFT code for the crystal's own cell, whose atoms were relaxed likewise, but on a k-mesh and with its symmetry kept. That widened the gap by 0.01 eV. DD-RSH-CAM's share of exact exchange falls from 100% at short range to 8% at long range, which is the inverse of the crystal's electronic permittivity, and is half way between at 0.4 Å. Where a band edge is made of d levels whose shell isn't full, DD-RSH-CAM's gap can be far too wide: by 1 to 3 eV in the monoxides from MnO to NiO (Liu et al., 2020, J. Phys.: Condens. Matter 32, 015502). In our tests it is 0.7 eV too wide in TiO₂, whose shell is empty, and in LiCoO₂, whose cobalt has no moment, it is 6.5 eV where HSE06 gives 4.2.", "At each structure's end our DFT code searched for a lower electronic state, with the net spin free. The atoms were held in that search, so it can miss a state that is lower only once they have moved. At a charge of −1 the state that counts is that search's, with opposed moments and no net spin, and lies 1.50 eV below the state with no net spin from which the search began, which is part of its gain on relaxing.", "At a charge of −1 the defect was also relaxed from the structure and spin that it has in HSE06, which gave the state that counts, whose gain on relaxing is from there.", "With r²SCAN+rVV10, VASP also relaxed the states that are stable or nearly so in a larger supercell, of 114 atoms whose images lie 14.4 Å apart, and corrected them likewise. That changed their energies by +0.03 eV at +2, +0.01 eV at +1, −0.01 eV at 0 and −0.03 eV at −1. In that cell they and the perfect crystal were last relaxed with four k-points in place of one, which by itself changed their energies by up to 0.01 eV. DD-RSH-CAM wasn't run in that cell, and its energies at those charges are given the same changes. Any other charge takes the change of the nearest one that was repeated.", "As the Fermi level rises through the gap, the defect's charge goes from +2 to +1, then 0. (+2/+1) lies 0.47 eV above the valence-band top and 1.03 eV below the conduction-band bottom. (+1/0) lies 1.40 eV above the valence-band top and 0.11 eV below the conduction-band bottom. No negative state was found to be stable in the gap (though the crossing (0/−1) lies only 0.25 eV inside the conduction band).", "Counting from the valence-band top, the study from r²SCAN+rVV10's energies, in HSE06's gap of 1.5 eV, has (+1/0) at 0.78 eV; (0/−1) at 0.95 eV. That puts (+1/0) 0.72 eV and (0/−1) 0.55 eV below HSE06's conduction-band bottom.", "At a charge of +2, with three unpaired electrons and 87% of the atoms' spin on one Co, it has 4 Se at 2.33 to 2.40 Å. At a charge of +1, with two unpaired electrons and 92% of the atoms' spin on one Co, it has 4 Se at 2.31 to 2.41 Å. At a charge of 0, with one unpaired electron and 66% of the atoms' spin on one Co, it has 4 Se at 2.30 to 2.37 Å.", "In DD-RSH-CAM some of the charge is in a band at a charge of +3, so that state is left out.", "The defect's own relaxation in DD-RSH-CAM gained 0.22 eV at +2, 0.15 eV at +1, 0.36 eV at 0 and 1.52 eV at −1.", "At a charge of +2 the defect can capture an electron from the conduction-band bottom, which frees 1.03 eV. The atoms then move, by 1.8 amu^½ Å in mass-weighted distance, and give 0.05 eV to phonons, so the emission peaks at 0.99 eV. They relax too little within the cell for the phonons' energy to be told from noise, but by a classical estimate the band is 0.12 eV wide at half its height at 300 K. As it came, that energy is 20 meV, for a Huang–Rhys factor of 2.3, which is only for information. The two states' parabolas cross 5.2 eV up, which is the classical barrier to capture without light. Any error in DD-RSH-CAM's gap passes into these energies. This isn't the light of a transition within Co's own d or f shells, which wasn't calculated. With so little relaxation the barrier can't be told from noise either. This hybrid's light, as it's calculated here, wasn't checked against measurement.", "Each layer's mean position in its plane was held, since in a supercell one defect can make whole layers slide, as it couldn't in a large crystal. Where Co has a partly filled d or f shell, its levels are less sure, since its starting structures and spins come from semilocal functionals, and a hybrid too can misplace such a shell."]}, "run_times": ["HSE06 single point, with a search for lower states, in our DFT code, 2 runs (54 to 55 atoms): 453 to 2,154 s each on 8 vCPUs (AMD EPYC, Intel Xeon).", "HSE06 relaxation, with a search for lower states, in our DFT code, 6 runs (54 to 55 atoms): 237 to 5,002 s each on 8 vCPUs (AMD EPYC, Intel Xeon).", "HSE06 band edges of the host in our DFT code, 2 runs (6 atoms): 6 to 14 s each on 16 vCPUs (Intel Xeon).", "HSE06 relaxation of the host's own cell in our DFT code (6 atoms): 26 s on 8 vCPUs (Intel Xeon).", "DD-RSH-CAM single point, with a search for lower states, in our DFT code, 2 runs (54 to 55 atoms): 849 to 4,320 s each on 8 vCPUs (Intel Xeon).", "DD-RSH-CAM relaxation, with a search for lower states, in our DFT code, 7 runs (54 to 55 atoms): 337 to 10,248 s each on 8 vCPUs (AMD EPYC, Intel Xeon).", "DD-RSH-CAM band edges of the host in our DFT code, 2 runs (6 atoms): 10 to 19 s each on 16 vCPUs (Intel Xeon).", "DD-RSH-CAM relaxation of the host's own cell in our DFT code (6 atoms): 17 s on 8 vCPUs (Intel Xeon).", "HSE06 single point of a reference in our DFT code (2 atoms): 239 s on 8 vCPUs (AMD EPYC).", "r²SCAN+rVV10 single point, with a search for lower states, in our DFT code, 4 runs (54 to 55 atoms): 116 to 618 s each on 8 vCPUs (AMD EPYC, Intel Xeon).", "r²SCAN+rVV10 single point of a reference in our DFT code (2 atoms): 22 s on 8 vCPUs (AMD EPYC).", "G₀W₀ of the host in our DFT code (6 atoms): 11 s on 16 vCPUs (AMD EPYC).", "G₀W₀ of a doped supercell in our DFT code (55 atoms): 80 s on 16 vCPUs (Intel Xeon)."]}